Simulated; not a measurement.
{"formula": "C14H12O4S8", "space_group": "P-1", "property": "orbital make-up of the electronic states", "method": {"name": "r²SCAN+rVV10, with Löwdin's projections of the states", "program": "our DFT code", "known_error": "In our tests on 61 crystals, our DFT code and VASP agreed within 0.05 eV on a centre and 1 point on a share nine times in ten, but another choice of orbitals often changes a share by 10 to 60% of itself, and typically moves a centre by 0.1 eV, or by 0.3 for an early metal's d and 0.7 for a metal's p."}, "notes": ["Our DFT code projects the states on free atoms' orbitals, made orthogonal by Löwdin's method, and our own script averages over energy, so counts and shares are approximate.", "A shell's centre is the mean energy of the middle 80% of its filled states, over all its element's atoms, and its marks are the means around their 10% and 90% points. Its count includes its share of the bonds, so a formally empty shell has one too.", "Energies are from the valence-band top, and states are counted down to −12 eV. A shell may have gaps between its marks, so its centre is a mean and needn't be a level. Weight in a distant band can pull a mark far out, and the centre too.", "The shares of the highest filled and the lowest empty state are means over any states that are degenerate with them. Those within 0.3 eV can differ, since a flatter band nearby can outweigh that state.", "The rest of the states lies in shells that aren't named, such as most elements' outer s, or in no orbital, as between the atoms."], "caution": "Some of these results are doubtful; see the notes after them.", "values": {"filled_shells": {"C 2p": {"electrons_per_atom": 2.4, "centre_eV": -6.83, "lower_mark_eV": -9.8, "upper_mark_eV": -3.0}, "H 1s": {"electrons_per_atom": 0.6, "centre_eV": -6.9, "lower_mark_eV": -10.3, "upper_mark_eV": -3.6}, "O 2p": {"electrons_per_atom": 4.1, "centre_eV": -5.55, "lower_mark_eV": -9.4, "upper_mark_eV": -2.4}, "S 3p": {"electrons_per_atom": 3.8, "centre_eV": -4.58, "lower_mark_eV": -8.6, "upper_mark_eV": -1.7}}, "shares_within_0.3_eV_of_the_valence_band_top_percent": {"S 3p": 60, "C 2p": 34, "O 2p": 1, "the rest": 4}, "shares_within_0.3_eV_of_the_conduction_band_bottom_percent": {"S 3p": 37, "C 2p": 35, "H 1s": 1, "the rest": 26}, "shares_of_the_highest_filled_state_percent": {"S 3p": 60, "C 2p": 34, "O 2p": 1, "the rest": 5}, "shares_of_the_lowest_empty_state_percent": {"S 3p": 40, "C 2p": 32, "H 1s": 1, "the rest": 27}}, "structure": {"cell": {"a": 6.322, "b": 10.924, "c": 14.03, "alpha": 105.31, "beta": 90.05, "gamma": 104.04}, "sites": [["C", "2i", -0.0037, 0.2978, 0.4447], ["C", "2i", 0.0306, 0.9343, 0.3031], ["C", "2i", 0.0845, 0.4257, 0.629], ["C", "2i", 0.1269, 0.1065, 0.6238], ["C", "2i", 0.1768, 0.9228, 0.7227], ["C", "2i", 0.1845, 0.5087, 0.7153], ["C", "2i", 0.1973, 0.7205, 0.5139], ["C", "2i", 0.2562, 0.6958, 0.8745], ["C", "2i", 0.3233, 0.9579, 0.6423], ["C", "2i", 0.3385, 0.1942, 0.9915], ["C", "2i", 0.3735, 0.3535, 0.905], ["C", "2i", 0.4225, 0.6795, 0.1371], ["C", "2i", 0.4476, 0.7085, 0.8302], ["C", "2i", 0.4723, 0.8524, 0.0613], ["H", "2i", 0.0439, 0.131, 0.5661], ["H", "2i", 0.0932, 0.8534, 0.2601], ["H", "2i", 0.1676, 0.0148, 0.3426], ["H", "2i", 0.1871, 0.1303, 0.9494], ["H", "2i", 0.2621, 0.1904, 0.661], ["H", "2i", 0.2284, 0.2962, 0.8556], ["H", "2i", 0.2742, 0.909, 0.7814], ["H", "2i", 0.2783, 0.6201, 0.088], ["H", "2i", 0.3844, 0.4578, 0.9178], ["H", "2i", 0.4024, 0.6637, 0.2104], ["H", "2i", 0.4652, 0.0364, 0.6807], ["H", "2i", 0.4885, 0.0407, 0.9185], ["O", "2i", 0.0767, 0.0227, 0.7674], ["O", "2i", 0.2132, 0.9985, 0.5742], ["O", "2i", 0.3507, 0.3267, 0.9997], ["O", "2i", 0.4359, 0.8159, 0.1494], ["S", "2i", 0.0359, 0.2368, 0.3208], ["S", "2i", 0.0499, 0.5526, 0.8237], ["S", "2i", 0.1922, 0.6591, 0.3849], ["S", "2i", 0.2102, 0.8047, 0.9823], ["S", "2i", 0.2305, 0.3845, 0.5236], ["S", "2i", 0.3177, 0.171, 0.1149], ["S", "2i", 0.4378, 0.8251, 0.5773], ["S", "2i", 0.4672, 0.578, 0.7293]], "relaxed_in": "r²SCAN+rVV10", "starting_structure": "a measured one from the Crystallography Open Database"}, "ground_state": {"method": "r²SCAN+rVV10", "program": "our DFT code", "energy_above_hull_meV_per_atom": 308, "magnetic_order": "none"}, "notes_on_the_results": {"notes": ["What a shell has below the lowest energy that is counted, as in the 2s bands of N, O and F, is left out, so its count can be short. That limit may run through a band here, so the marks and centres of H 1s may depend on it.", "The remaining notes are on the crystal's structure and ground state.", "In our tests on crystals of molecules, so narrow a gap in r²SCAN+rVV10 was typically 25 to 40% narrower than HSE06's, which may itself be too narrow."]}, "run_times": {"this_property": ["Our DFT code, r²SCAN+rVV10 single point with density of states (76 atoms, 36 k-points, 270-point k-mesh for the density of states): 4.4 min on 16 vCPUs (AMD EPYC)."]}}